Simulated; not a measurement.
{"formula": "BaSi6", "space_group": "Im-3m", "property": "orbital make-up of the electronic states", "method": {"name": "r²SCAN, with Löwdin's projections of the states", "program": "our DFT code", "known_error": "In our tests on 61 crystals, our DFT code and VASP agreed within 0.05 eV on a centre and 1 point on a share nine times in ten, but another choice of orbitals often changes a share by 10 to 60% of itself, and typically moves a centre by 0.1 eV, or by 0.3 for an early metal's d and 0.7 for a metal's p."}, "notes": ["Our DFT code projects the states on free atoms' orbitals, made orthogonal by Löwdin's method, and our own script averages over energy, so counts and shares are approximate.", "A shell's centre is the mean energy of the middle 80% of its filled states, over all its element's atoms, and its marks are the means around their 10% and 90% points. Its count includes its share of the bonds, so a formally empty shell has one too.", "Energies are from the Fermi level, and states are counted down to −17 eV. A shell may have gaps between its marks, so its centre is a mean and needn't be a level. Weight in a distant band can pull a mark far out, and the centre too.", "Densities of states are of both spins, and are converged to about 5%, except beside narrow peaks and in dips. Those at the Fermi level are averaged over about 0.1 eV, so beside a steep edge they take in its tail.", "The rest of the states lies in shells that aren't named, such as most elements' outer s, or in no orbital, as between the atoms. Most metals' empty p shells aren't projected on, so their neighbours' counts and shares take in part of that weight.", "The empty d shell of Ba is projected on for the shares, and not for the counts.", "The d shell of Ba is wide enough to take in part of the neighbours' states, so its weight at the Fermi level can be too high.", "These states are calculated without spin–orbit coupling, which would split Ba 5p."], "structure": {"cell": {"a": 6.744}, "sites": [["Ba", "2a", 0, 0, 0], ["Si", "12d", 0.25, 0, 0.5]], "relaxed_in": "r²SCAN", "starting_structure": "a calculated one from the Alexandria database"}, "values": {"filled_shells": {"Ba 5p": {"electrons_per_atom": 6.0, "centre_eV": -14.87, "lower_mark_eV": -15.0, "upper_mark_eV": -14.4}, "Si 3p": {"electrons_per_atom": 2.9, "centre_eV": -4.52, "lower_mark_eV": -9.7, "upper_mark_eV": -1.6}}, "states_at_the_fermi_level_per_eV_per_atom": 0.28, "mean_states_per_eV_per_atom_in_ranges_from_the_fermi_level": {"−1.5 to 0 eV": 0.23, "−0.3 to 0 eV": 0.24, "0 to 0.3 eV": 0.38, "0 to 1.5 eV": 0.54}, "shares_at_the_fermi_level_percent": {"Si 3p": 48, "Ba 5d": 17, "the rest": 36}, "states_at_the_fermi_level_per_eV_per_atom_of_its_element": {"Ba 5d": 0.32, "Si 3p": 0.15}}, "ground_state": {"method": "r²SCAN", "program": "our DFT code", "energy_above_hull_meV_per_atom": 76, "magnetic_order": "none"}, "notes_on_the_results": {"notes": ["Within 1.5 eV of the Fermi level the density of states, per eV and atom and averaged over about 0.1 eV, is highest (0.73) at the upper end of that range. Within 1.5 eV of the Fermi level it is lowest (0.15) at −1.35 eV."]}, "run_times": {"this_property": ["Our DFT code, r²SCAN single point with density of states, 2 runs (7 atoms, 8×8×8 k-mesh, 14×14×14 k-mesh for the density of states): 20 to 23 s each on 4 vCPUs (Intel Xeon).", "Of these, the runs added for the analysis of the shells (methods run: r²SCAN) used 80 vCPU-seconds.", "Of these, the runs added for the analysis of the Fermi level (methods run: r²SCAN) used 92 vCPU-seconds.", "A calculation may also rest on runs that weren't added for it."]}}